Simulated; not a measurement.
{"series": "Rh(cyclo[C(CHCH3)CHCHCHCH])*, on the clean faces of conductors", "what_changes": "the face", "about": "These values are gathered from the members' own records, and the series may have further members that aren't given here. A pair of members is compared in the methods that have both. The methods disagree on it if two put it in opposite orders, each by more than any stated margin, and it's otherwise too close to tell if one is within that margin. Signs are counted likewise. A percentage is null where the mean size is within the margin. Agreement between methods doesn't show that they're right.", "quantities": [{"quantity": "the energy of Rh(solid) + 7 CH4(g) → Rh(cyclo[C(CHCH3)CHCHCHCH])* + 10 H2(g), in eV", "methods_and_checks": ["Plane-wave PAW DFT. rev-vdW-DF2 made the structures and vibrations, from starts that learned potentials proposed, and r²SCAN+rVV10, optB88-vdW and RPBE are single points on those structures. optB88-vdW is close kin to rev-vdW-DF2, so their agreement shows little, and RPBE has no dispersion, so it binds large fragments too weakly. A star marks what is adsorbed. Each fragment is alone in its cell on a clean face, where a film that grows is crowded and rough. Energies are electronic, with no zero-point energy unless they say so. Against 9 binding energies of H, O and small molecules on Ru, Rh and Ir, derived from measurements, the mean absolute error was 0.33 eV (29% of the mean size) in rev-vdW-DF2, 0.49 (43%) in r²SCAN+rVV10, 0.33 (29%) in optB88-vdW and 0.29 (25%) in RPBE. In rev-vdW-DF2, all of them were too strong. RPBE's error is mostly that of NH₃ and two alkanes, which it binds too weakly or not at all. In rev-vdW-DF2, 7 differences between them of over 0.2 eV (0.61 on average) were 25% off, and 100% had the right sign. So rev-vdW-DF2 missed our pass mark (0.2 eV and 25%, with differences under 50% off and 85% right in sign). Trends between faces are barely tested. No measured case had a halogen, a precursor or a large ligand, or was on Mo or a compound. In all 26 whole reactions that were checked against tabulated enthalpies (of metal halides, carbonyls and RuO₄), all four methods put the way from the gaseous precursor to the film too far uphill, by a mean 1.6 to 1.9 eV a molecule (47% to 57% of the mean size). Their spread doesn't show this error, and how it's shared among the steps is unknown."], "members": [{"member": "Rh(100)", "note": "It has a ring that lies on the slab, and holds its Rh by only one carbon, so it's well on the way to splitting.", "rev-vdW-DF2": 5.22, "r²SCAN+rVV10": 5.75, "optB88-vdW": 5.25, "RPBE": 7.74}, {"member": "Rh(111)", "rev-vdW-DF2": 6.2, "r²SCAN+rVV10": 6.78, "optB88-vdW": 6.26, "RPBE": 8.73}, {"member": "Rh(211)", "note": "It has a ring that lies on the slab, and holds its Rh by only one carbon, so it's well on the way to splitting.", "rev-vdW-DF2": 4.9, "r²SCAN+rVV10": 5.46, "optB88-vdW": 4.96, "RPBE": 7.37}], "agreement": {"margin": 0.05, "all methods but RPBE": {"on_each_member's_sign": {"agree": 3, "disagree": 0}, "on_each_pair's_order": {"agree": 3, "disagree": 0}}, "all methods": {"on_each_member's_sign": {"agree": 3, "disagree": 0}, "on_each_pair's_order": {"agree": 3, "disagree": 0}}, "r²SCAN+rVV10 against rev-vdW-DF2": {"on_each_member's_sign": {"agree": 3, "disagree": 0}, "on_each_pair's_order": {"agree": 3, "disagree": 0}, "mean_difference": 0.557, "mean_absolute_difference_as_percent_of_the_mean_size": 10.2, "mean_absolute_difference_in_changes_between_members_as_percent_of_their_mean_size": 3.8}, "optB88-vdW against rev-vdW-DF2": {"on_each_member's_sign": {"agree": 3, "disagree": 0}, "on_each_pair's_order": {"agree": 3, "disagree": 0}, "mean_difference": 0.05, "mean_absolute_difference_as_percent_of_the_mean_size": 0.9, "mean_absolute_difference_in_changes_between_members_as_percent_of_their_mean_size": 2.3}, "RPBE against rev-vdW-DF2": {"on_each_member's_sign": {"agree": 3, "disagree": 0}, "on_each_pair's_order": {"agree": 3, "disagree": 0}, "mean_difference": 2.51, "mean_absolute_difference_as_percent_of_the_mean_size": 46.1, "mean_absolute_difference_in_changes_between_members_as_percent_of_their_mean_size": 4.6}}}]}